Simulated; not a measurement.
{"formula": "Ca2TiVO6", "space_group": "C2/m", "property": "band gap", "method": {"name": "HSE06, without phonons or spin–orbit coupling", "program": "dft", "known_error": "In our tests on seven magnetic oxides of Ti or V, HSE06's gap was 0.9 to 2.2 eV wider than the measured one."}, "notes": ["Whether the gap is direct is judged in the zone of the magnetic cell, which is twice as large as the crystal's primitive cell and folds its bands.", "HSE06 can hold up moments and open a false gap in a compound that is really a metal, as many with one d electron or a mixed valence are.", "The remaining notes are on the crystal's structure and ground state.", "r²SCAN+U can choose the wrong magnetic order, or give one to a crystal that really has none.", "A U can give moments to a compound with one d electron that really has none, as it does the metal SrVO₃, and VO₂, whose ions really pair."], "structure": {"cell": {"a": 9.222, "b": 5.422, "c": 5.431, "beta": 125.8}, "sites": [["Ca", "4i", 0.2499, 0, 0.7628], ["Ti", "2a", 0, 0, 0], ["V", "2d", 0, 0.5, 0.5], ["O", "4i", 0.2576, 0, 0.3388], ["O", "8j", 0.0447, 0.2493, 0.7963]], "relaxed_in": "r²SCAN+U (U = 1.4 eV on Ti and 1 eV on V)", "starting_structure": "a calculated one from the Alexandria database"}, "values": {"band_gap_eV": 2.16, "gap_type": "indirect, but nearly direct", "least_direct_gap_eV": 2.18, "sizes_of_the_largest_moments_within_atomic_spheres_μB": {"V": 0.76}}, "ground_state": {"method": "r²SCAN+U", "program": "dft", "energy_above_hull_meV_per_atom": 17, "band_gap_eV": 0.73, "magnetic_order": "antiferromagnetic"}, "notes_on_the_results": {"notes": ["The remaining notes are on the crystal's structure and ground state.", "Another structure of this formula, one from Alexandria in space group P2_1/c, lies 11 meV per atom below the crystal."]}, "run_times": {"this_property": ["HSE06 single point with band energies (20 atoms, 32 k-points, bands at 4 k-points, spin-polarised): 51 s on 16 vCPUs (AMD EPYC)."]}}